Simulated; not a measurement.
{"formula": "Ti2Ag", "space_group": "I4/mmm", "property": "relaxed structure and ground state", "method": {"name": "r²SCAN", "program": "dft", "in_general": "The crystal is relaxed with density functional theory in a plane-wave PAW code, using r²SCAN, a meta-GGA functional, with spin. DFT starts from a learned potential's guess (PET-MAD or PET-OMat) where that lies near the starting structure, and from the starting structure too where the guess goes far. A few collinear magnetic orders are tried wherever a moment survives, and the relaxation keeps the starting symmetry unless such an order lowers it. All this is at 0 K, for perfectly ordered crystals, without zero-point energy, spin–orbit coupling, a Hubbard U or long-range dispersion forces."}, "structure": {"cell": {"a": 2.936, "c": 11.887}, "sites": [["Ti", "4e", 0, 0, 0.3284], ["Ag", "2a", 0, 0, 0]], "relaxed_in": "r²SCAN", "starting_structure": "a calculated one from the Materials Project", "before_relaxation": {"space_group": "I4/mmm", "cell": {"a": 2.945, "c": 11.824}, "sites": [["Ti", "4e", 0, 0, 0.3285], ["Ag", "2a", 0, 0, 0]]}}, "values": {"volume_Å3_per_atom": 17.08, "density_g_per_cm3": 6.6, "formation_energy_eV_per_atom": -0.044, "cohesive_energy_eV_per_atom": 4.12, "band_gap_eV": 0.0, "magnetic_order": "none"}, "notes_on_the_results": {"notes": ["Relaxed Ti₂Ag: space group I4/mmm, 3 atoms in the primitive cell, 17.08 Å³ per atom, 6.60 g/cm³", "Neighbours: Ti has 8 Ti (4 at 2.79 and 4 at 2.94 Å) and 4 Ag at 2.91 Å [cuboctahedron]. Ag has 8 Ti at 2.91 Å and 4 Ag at 2.94 Å [cuboctahedron].", "Formation energy: −0.044 eV per atom, from ω-Ti (space group P6/mmm, lower in r²SCAN than its usual form) and fcc Ag (space group Fm-3m).", "Magnetism: no moments. No lower state came from starting with parallel spins.", "Band gap (r²SCAN): none, so it is a metal. The density of states at the Fermi level, averaged over about 0.1 eV, is 0.54 per eV per atom."]}, "run_times": {"this_calculation": ["r²SCAN single point, 4 runs (3 atoms): from 3 s (576 k-points, light settings) to 9 s (243 k-points, spin-polarised) on 4 vCPUs (Intel Xeon), summing to 21 s.", "r²SCAN relaxation (3 atoms, 800 k-points, 6 steps): 8 s on 4 vCPUs (Intel Xeon).", "r²SCAN relaxation (3 atoms, 4,096 k-points, 8 steps): 17 s on 16 vCPUs (Intel Xeon).", "r²SCAN single point with band energies (3 atoms, 1,125 k-points, bands at 351 k-points): 13 s on 4 vCPUs (Intel Xeon).", "Together these used 7.3 vCPU-minutes."]}}